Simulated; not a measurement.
{"formula": "ZrRhP", "space_group": "Pnma", "property": "barrier to an atom's migration", "of": {"atom": "Zr", "mechanism": "vacancy", "path": "the easiest that leads in all three directions"}, "method": {"name": "r²SCAN in a supercell, on paths from nudged elastic bands in the learned potential PET-MAD", "program": "The DFT code, with UPET 0.3.1 and ASE 3.30 for the paths", "known_error": ""}, "notes": ["The barrier is the least energy, above the lowest form of one isolated vacancy, at which the hops that were found join into one network in three directions. The energy to make the vacancy, its binding to other defects, and zero-point motion are left out.", "The supercell has 48 atoms and repeats every 9.9 Å, with the crystal's lattice held. The vacancy is neutral, since the crystal comes out as a metal. If the real one has a gap, its vacancy may be charged, and have another barrier.", "The potential's own figures and the size corrections come from structures that the learned potential PET-MAD relaxed and DFT didn't. The potential was trained on r²SCAN.", "Only hops between Zr's own sites were tried, though in an alloy a path through another element's may be lower.", "Each energy has its own size correction, for the strain between the defect and its periodic copies, which the potential finds in a cell of 288 atoms.", "The search follows a limited number of forms and hops, and can miss a lower path.", "Fixed settings of the search for hops, unless a run says otherwise: BFGS relaxes the defect's forms to 0.015 eV/Å or for 150 steps, whichever comes first. Each hop is first relaxed halfway along, in up to 5 of the roomiest ways past the atoms in between. Only hops that may bear on a barrier, and a few more, get a band, by one of those ways. Another way gets one only if its middle lies below that band's top, so a lower way can be missed. A band starts with 5 to 9 images between its ends, and has springs of 1 eV/Å² and the improved tangent. FIRE moves it to 0.3 eV/Å or for 25 steps, and then, with its top image climbing and looser limits for the others, to 0.04 eV/Å or for 80 steps. A band that passes a resting place is split there. A top image that hasn't settled is then moved on its own, by BFGS. A hop is given up if its ends relax to other places, if over 0.12 eV/Å is left on its top image, or if an atom jumps over 2.2 Å between images. In a larger cell BFGS relaxes each form and saddle to 0.01 eV/Å or for 110 steps, with a saddle kept from moving along its unstable mode, or along its band if none is found. It counts as lost there if its fastest atom's distance to one of its 4 nearest neighbours changes by over 0.3 Å. Any band still running 120 minutes into the search is stopped, and so is any relaxation at 180 minutes.", "Fixed settings of the denser bands in PET-MAD: up to 12 hops that still have no saddle, and may decide the easiest path or the barrier that was asked for, get such bands from two starts, and keep the lower. Those have 7 to 35 images between their ends, whatever number the run has set, and springs of 5 eV/Å². FIRE moves them whole for up to 250 steps, and only then do their top images climb, by BFGS. They are given up 220 minutes into the search, and in this potential the search's other two limits on time are 180 minutes longer than usual.", "Fixed settings of DFT's correction of a hop: it takes up to 10 quasi-Newton steps, which start from the potential's force constants and move no atom over 0.2 Å. They end once the next is predicted to change the energy by under 0.02 eV, or 0.06 after the last that is allowed, and that change is added. A saddle whose first forces reach 0.15 eV/Å (rms) is also tested by a step off it, if any step is left."], "caution": "Some of these results are doubtful; see the notes after them.", "structure": {"cell": {"a": 6.517, "b": 3.799, "c": 7.407}, "sites": [["Zr", "4c", 0.0267, 0.25, 0.1807], ["Rh", "4c", 0.1436, 0.25, 0.5626], ["P", "4c", 0.2605, 0.25, 0.878]], "relaxed_in": "r²SCAN", "starting_structure": "a calculated one from the Materials Project"}, "values": {"barrier_in_all_three_directions_eV": 3.57, "hops_calculated_in_DFT": [{"between": "two Zr sites", "length_Å": 3.3, "saddle_above_the_lowest_form_eV": 3.16}, {"between": "two Zr sites", "length_Å": 3.42, "direction": "in the ac plane", "saddle_above_the_lowest_form_eV": 3.57}], "neighbours_of_the_moving_atom": {"at_the_limiting_saddle": "3 P at 2.49 to 2.70 Å and 3 Rh at 2.51 to 2.81 Å", "nearest_other_atom_there": "Rh at 3.02 Å", "nearest_P_there_had_they_not_moved": "2.25 to 2.54 Å", "nearest_P_when_it_is_on_its_lattice_site": "5 at 2.70 to 2.77 Å"}, "size_correction_in_the_barrier_eV": -0.04, "by_the_learned_potential_alone": {"barrier_in_all_three_directions_eV": 3.58, "energies_along_the_limiting_hop_without_size_correction_eV": [0.0, 0.52, 1.85, 3.13, 3.62, 3.11, 1.79, 0.51, 0.01], "limiting_hop_bows_by_Å": 0.2}}, "ground_state": {"method": "r²SCAN", "program": "dft", "energy_above_hull_meV_per_atom": 0, "magnetic_order": "none"}, "notes_on_the_results": {"notes": ["On the potential's vacancy and saddle, r²SCAN found forces of 0.17 eV/Å (rms). Relaxing them in r²SCAN moved atoms by up to 0.07 Å. That took 1 step for the vacancy and 1 step for the saddle.", "The easiest path, which crosses the crystal along b, takes 3.16 eV, by a calculation that rests partly on structures which only the potential relaxed.", "The potential's own barrier is rough, as any over 3 eV is, since a potential learns few cells that are so squeezed.", "In the supercell the potential has 3.04 eV for the saddle that limits its own easiest path, and on the same structures, with no atom moved, a second potential, PET-OMat, has 3.06 eV.", "The remaining notes are on the crystal's structure and ground state.", "The ground state's bands, in r²SCAN, touch or overlap only slightly, and that functional can close a real gap."]}, "run_times": {"this_property": ["The learned potential PET-MAD, relaxations and nudged elastic bands for a vacancy's hops, then single points of the smaller cell in PET-OMat (47 atoms, at least 2 paths, minima and saddles relaxed again with 287 atoms): 93 s on 16 vCPUs (AMD EPYC).", "The learned potential PET-MAD, finite-difference Hessian to precondition DFT's steps, 3 runs (47 atoms): 47 to 59 s each on 4 vCPUs (AMD EPYC), summing to 2.8 min.", "r²SCAN single point, 8 runs (47 atoms, 72 k-points): 42 to 83 s each on 16 vCPUs (AMD EPYC), summing to 7.5 min.", "Together these used 2.6 vCPU-hours."]}}